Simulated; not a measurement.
{"formula": "As2Se2S", "space_group": "C2/m", "property": "Seebeck coefficient against doping and temperature", "of": {"carriers": "electrons"}, "method": {"name": "Boltzmann equation at a constant relaxation time, on HSE06's bands with spin–orbit coupling, as our own script fitted them to its levels and r²SCAN's", "program": "The DFT code and BoltzTraP2 26.3.1", "known_error": "In our tests on 16 doped crystals with gaps under 1 eV in r²SCAN, it missed 66 measured coefficients by 20 μV/K in the median, and nine in ten by under 70. Our checks add no k-points between the lines that a note describes, so a value can occasionally be off by several times what they show, above all where many bands cross near an edge, as in a supercell."}, "notes": ["Each mass is that of one parabolic band with as many electrons and the same conductivity or Seebeck coefficient. Those are of the electrons alone, and count the undoped crystal's own among them.", "While one sign of carrier conducts, the coefficient depends on how the relaxation time changes with energy, and not on its length. The second set of values has scattering in proportion to the density of states, which in doped crystals missed measurements by more, nearly always falling short, and sometimes had the wrong sign.", "Doping only moves the Fermi level in the static crystal's bands, which is crude at 10²¹ per cm³. Phonon drag and polarons are left out, and whether the crystal can be so doped or so heated isn't calculated."], "caution": "Some of these results are doubtful; see the notes after them.", "structure": {"cell": {"a": 13.73, "b": 3.672, "c": 9.455, "beta": 95.85}, "sites": [["As", "4i", 0.1076, 0, 0.4223], ["As", "4i", 0.2938, 0, 0.8689], ["Se", "4i", 0.2672, 0, 0.3302], ["Se", "4i", 0.4758, 0, 0.7204], ["S", "4i", 0.1431, 0, 0.9568]], "relaxed_in": "r²SCAN+rVV10", "starting_structure": "a calculated one, made by putting other elements into a structure from the Materials Project or the Crystallography Open Database and relaxing it with the learned potential PET-OMat"}, "values": {"net_doping_per_cm3": [1e+18, 1e+19, 1e+20, 1e+21], "seebeck_coefficient_microvolt_per_K": {"300 K": [-417, -226, -72, -26], "600 K": [-508, -312, -136, -55], "900 K": [-561, -373, -191, -83]}, "seebeck_coefficient_with_scattering_by_density_of_states_microvolt_per_K": {"300 K": [-364, -178, -42, -14], "600 K": [-453, -258, -79, -12], "900 K": [-499, -305, -117, -13]}, "seebeck_coefficient_by_axis_microvolt_per_K": {"best conducting": {"300 K": [-425, -235, -79, -27], "600 K": [-520, -324, -147, -52], "900 K": [-574, -386, -202, -76]}, "second": {"300 K": [-406, -215, -57, -24], "600 K": [-486, -289, -107, -61], "900 K": [-531, -341, -157, -98]}, "third": {"300 K": [null, null, null, null], "600 K": [null, null, null, null], "900 K": [null, null, null, null]}}, "conductivity_over_relaxation_time_1e18_per_ohm_m_s": {"300 K": [0.14, 1.4, 12, 59], "600 K": [0.12, 1.2, 11, 58], "900 K": [0.1, 1.0, 9.2, 57]}, "conductivity_over_relaxation_time_by_axis_1e18_per_ohm_m_s": {"best conducting": {"300 K": [0.24, 2.3, 23, 140], "600 K": [0.22, 2.2, 21, 140], "900 K": [0.21, 2.0, 19, 130]}, "second": {"300 K": [0.17, 1.6, 12, 27], "600 K": [0.13, 1.3, 9.9, 30], "900 K": [0.099, 0.95, 7.8, 32]}, "third": {"300 K": [null, null, null, null], "600 K": [null, null, null, null], "900 K": [null, null, null, null]}}, "undoped_seebeck_coefficient_microvolt_per_K": {"600 K": -515, "900 K": -380}, "undoped_seebeck_coefficient_with_scattering_by_density_of_states_microvolt_per_K": {"600 K": -842, "900 K": -587}, "undoped_seebeck_coefficient_by_axis_microvolt_per_K": {"best conducting": {"600 K": -502, "900 K": -398}, "second": {"600 K": -640, "900 K": -422}, "third": {"600 K": null, "900 K": null}}, "undoped_conductivity_over_relaxation_time_1e18_per_ohm_m_s": {"600 K": 0.00029, "900 K": 0.018}, "undoped_conductivity_over_relaxation_time_by_axis_1e18_per_ohm_m_s": {"best conducting": {"600 K": 0.00055, "900 K": 0.034}, "second": {"600 K": 0.00029, "900 K": 0.016}, "third": {"600 K": null, "900 K": null}}, "undoped_carriers_of_each_sign_per_cm3": {"600 K": 1800000000000000.0, "900 K": 1.3e+17}, "fermi_level_above_the_conduction_band_bottom_eV": {"300 K": [-0.06, 0.01, 0.13, 0.41], "600 K": [-0.18, -0.06, 0.1, 0.41], "900 K": [-0.33, -0.15, 0.06, 0.39]}, "conductivity_mass_in_electron_masses": {"300 K": [0.2, 0.21, 0.24, 0.48], "600 K": [0.23, 0.24, 0.27, 0.48], "900 K": [0.27, 0.28, 0.31, 0.49]}, "seebeck_mass_in_electron_masses": {"300 K": [0.55, 0.56, 0.53, 0.87], "600 K": [0.56, 0.56, 0.57, 0.93], "900 K": [0.6, 0.61, 0.64, 0.97]}, "highest_power_factor_over_relaxation_time_1e10_W_per_m_K2_s": {"300 K": 8.3, "600 K": 20, "900 K": 40}, "doping_at_that_power_factor_per_cm3": {"300 K": 3e+19, "600 K": 8e+19, "900 K": 1e+21}, "seebeck_coefficient_at_that_power_factor_microvolt_per_K": {"300 K": -142, "600 K": -151, "900 K": -83}, "with_a_coefficient_of_at_least_100_microvolt_per_K": {"highest_power_factor_over_relaxation_time_1e10_W_per_m_K2_s": {"900 K": 38}, "doping_at_that_power_factor_per_cm3": {"900 K": 6e+20}, "seebeck_coefficient_at_that_power_factor_microvolt_per_K": {"900 K": -101}}, "gap_of_these_bands_eV": 1.08}, "ground_state": {"method": "r²SCAN+rVV10", "program": "dft", "energy_above_hull_meV_per_atom": 36, "magnetic_order": "none"}, "notes_on_the_results": {"notes": ["The bands are r²SCAN's, corrected by a fit to HSE06's own levels at 39 k-points. Near the edges the fit misses a point that is left out of it by about 7 meV, on average.", "The bands have a gap of 1.08 eV, against a gap of 0.77 eV in r²SCAN with spin–orbit coupling.", "Within 0.3 eV of their bottom, the conduction bands have minima at a point near k = (0.37, 0, −0.46) (2 valleys), at a point near k = (0.15, 0, 0.44) (2 valleys, 0.19 eV higher) and at the zone-boundary point k = (1, 0, −0.5) (one valley, 0.29 eV higher). Here k is in the reciprocal axes of the conventional cell. Valleys with a barrier of under 15 meV between them count as one. Where two bands cross, the interpolation can make the crossing look like a valley.", "The sums count the calculated bands' states within 1.2 eV of the band edges, with BoltzTraP2's limit on the Fermi function's argument (fd._FD_XMAX) set to 60. For the second set, our script finds the mean squared velocity at each energy in bins of 0.005 meV, on up to eight randomly shifted k-meshes.", "BoltzTraP2 interpolated the bands from 3,371 k-points that symmetry leaves distinct, and misses further points near the edges by about 1 meV. The crystal's lattice planes lie up to 9.4 Å apart, so each k-point near a band edge was put on a line of 16 across the zone, at right angles to those planes. As a check, the sums were repeated with lines of half as many, and with a Fourier series that is smoother from one line to the next, each time with other random shifts. That changes the given tables of Seebeck coefficients and conductivities by 5% or less, with a coefficient's size taken as at least 86 μV/K and at most 500. Any that it changes by over 5%, or doesn't give, is null, as is an axis's coefficient wherever its conductivity is. So is any mass or power factor that rests on one, or itself changes by over 10%, or whose best doping isn't settled.", "The undoped values hang on the gap, and the coefficient above all on the assumption that electrons and holes have the same relaxation time. At 600 K they hold only for a perfect crystal, since a real one's defects can outnumber so few carriers. At 300 K so few carriers cross the gap that they aren't given.", "The values without an axis are for grains of all orientations side by side. In so low a symmetry the axes are the conductivity's principal ones, which are found anew at each doping and temperature. It can conduct under 5% as well along the third as it does at best, so the coefficient there is of little use, and a few carriers of the other sign can set it.", "The highest power factor is sought among the dopings of 10¹⁷ to 10²¹ per cm³ that give the coefficient the carriers' own sign, and leave the Fermi level within 0.5 eV of the gap. At 900 K it is still rising at one of those limits. At 900 K its coefficient is under 100 μV/K in size, so the carriers' own conduction of heat would leave a poor thermoelectric.", "The remaining notes are on the crystal's structure and ground state.", "Another structure of this formula, one from our own calculations in space group P1, whose strongest bonds, judged by their lengths, form layers, lies 34 meV per atom below the crystal.", "At its size, the gap in r²SCAN+rVV10 is typically 20 to 40% too narrow, by our tests, and can be under half the real one."]}, "run_times": {"this_property": ["r²SCAN single point, 2 runs (10 atoms): 9 s (40 k-points) and 16 s (160 k-points) on 4 vCPUs (AMD EPYC).", "r²SCAN single point with band energies (10 atoms, 108 k-points, bands at 159 k-points): 14 s on 16 vCPUs (AMD EPYC).", "r²SCAN single point with band energies, 3 runs (10 atoms, 108 k-points): from 14 s (bands at 20 k-points) to 19 s (bands at 55 k-points) on 4 vCPUs (AMD EPYC), summing to 47 s.", "r²SCAN+SOC single point with band energies, 36 runs (10 atoms, 96 k-points): from 16 s (bands at 9 k-points) to 2.5 min (bands at 109 k-points) on 16 vCPUs, summing to 38 min.", "Gaussian-process model of a hybrid's correction to the bands, 3 runs: 2 to 3 s each on 4 vCPUs (AMD EPYC), summing to 8 s.", "HSE06+SOC single point with band energies, 3 runs (10 atoms, 25 k-points, light settings): from 2.1 min (bands at 9 k-points) to 2.6 min (bands at 12 k-points) on 16 vCPUs (AMD EPYC), summing to 7.0 min.", "BoltzTraP2, band interpolation and Boltzmann transport, 2 runs (10 atoms, 9 bands): 2.1 min (2,320 irreducible k-points) and 6.5 min (3,371 irreducible k-points) on 16 vCPUs (AMD EPYC).", "BoltzTraP2, band interpolation and Boltzmann transport (10 atoms, 9 bands, 3,371 irreducible k-points): 2.7 min on 4 vCPUs (AMD EPYC).", "BoltzTraP2, band interpolation and search for valleys (10 atoms, 9 bands, 655 irreducible k-points): 22 s on 4 vCPUs (AMD EPYC).", "Together these used 15 vCPU-hours."]}}